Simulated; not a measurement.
{"formula": "Fr3PaS4", "space_group": "Cmmm", "property": "band gap", "method": {"name": "HSE06, without phonons or spin–orbit coupling, but for the values that name the coupling", "program": "dft", "known_error": "In our three tests on gaps that end in an empty f level, HSE06 without spin–orbit coupling lay 0 to 1.1 eV above the measured optical gap."}, "notes": ["The change that spin–orbit coupling makes to the gap is from HSE06 made self-consistent with it.", "Coordinates of k are in the reciprocal axes of the conventional cell.", "The remaining notes are on the crystal's structure and ground state.", "Nearly all the compounds of Fr from which the hull is built are copies of like elements' compounds, so a missing competing phase is likelier than usual.", "Few compounds of Pa have been made, so a missing competing phase is likelier than usual."], "values": {"band_gap_eV": 2.3, "gap_type": "indirect", "valence_top_at": "zone-boundary point k = (0, 0, 0.5)", "conduction_bottom_at": "Γ", "least_direct_gap_eV": 2.72, "least_direct_gap_at": "zone-boundary point k = (0, 0, 0.5)", "band_gap_with_spin_orbit_eV": 2.27, "least_direct_gap_with_spin_orbit_eV": 2.47}, "structure": {"cell": {"a": 9.712, "b": 14.039, "c": 4.286}, "sites": [["Fr", "2a", 0, 0, 0], ["Fr", "4f", 0.25, 0.25, 0.5], ["Pa", "2b", 0.5, 0, 0], ["S", "4h", 0.3152, 0, 0.5], ["S", "4i", 0, 0.3203, 0]], "relaxed_in": "r²SCAN+rVV10", "starting_structure": "a guess, made by putting other elements into another crystal's structure, with its cell estimated from like compounds, by learned potentials and a fit to DFT's volumes"}, "ground_state": {"method": "r²SCAN+rVV10", "program": "dft", "energy_above_hull_meV_per_atom": 0, "band_gap_eV": 1.69, "band_gap_with_spin_orbit_eV": 1.42, "magnetic_order": "none"}, "run_times": {"this_property": ["HSE06 single point with band energies, 2 runs (8 atoms): 60 s (12 k-points, bands at 1 k-point) and 9.7 min (54 k-points, bands at 4 k-points) on 16 vCPUs (Intel Xeon).", "HSE06+SOC single point with band energies (8 atoms, 12 k-points, bands at 1 k-point): 3.8 min on 32 vCPUs (Intel Xeon).", "Together these used 4.8 vCPU-hours."]}}